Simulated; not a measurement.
{"formula": "Y2Si2O7", "space_group": "P-1", "property": "surface energy and band edges", "of": {"face": "(0 1 -1)", "termination": "3 O, with O at 0.15 Å beneath it as cut"}, "method": {"name": "r²SCAN on a slab, with HSE06 for the band edges that are marked so", "program": "dft", "known_error": "In our tests on ten faces, ionisation energies were on average 0.4 eV off in HSE06 and 0.8 in r²SCAN, and up to 1.1 and 1.7 too low (MgO), and seven faces' affinities 0.3 and 0.4 eV off on average, and up to 0.9 and 1.2; the surface energy is untested."}, "notes": ["The cut parts groups that share a corner in the crystal, and leaves the bridging O on only one of them. Such a face may bond again in a way that wasn't found, and lie much lower.", "The band edges are the crystal's own, and leave out the face's states in the gap.", "The cut breaks 8.0 Y–O (2.30 to 2.84 Å) and 4.6 Si–O (1.63 to 1.66 Å) bonds per nm², for the two new faces together.", "The slab is bare and stoichiometric. A learned potential (PET-OMat) chose its cut and starting positions, from which r²SCAN relaxed it, with its middle held. A reconstruction may have been missed.", "The remaining notes are on the crystal's structure and ground state.", "A real form can lie above another if it is made at high pressure or temperature. DFT can also misrank two forms, as r²SCAN puts rutile above anatase, and hcp Co above bcc.", "The gap in r²SCAN is typically 20 to 30% too narrow, by our tests."], "caution": "Some of these results are doubtful; see the notes after them.", "structure": {"cell": {"a": 6.608, "b": 6.637, "c": 12.031, "alpha": 94.32, "beta": 91.03, "gamma": 91.83}, "sites": [["Y", "2i", 0.0496, 0.328, 0.1155], ["Y", "2i", 0.1168, 0.0909, 0.3584], ["Y", "2i", 0.3278, 0.8264, 0.1086], ["Y", "2i", 0.3693, 0.219, 0.6332], ["Si", "2i", 0.1442, 0.6262, 0.3808], ["Si", "2i", 0.1549, 0.1486, 0.8844], ["Si", "2i", 0.3775, 0.7251, 0.5947], ["Si", "2i", 0.4882, 0.6659, 0.8247], ["O", "2i", -0.0001, 0.6671, 0.0816], ["O", "2i", 0.0026, 0.9858, 0.8145], ["O", "2i", 0.0372, 0.2283, 0.5753], ["O", "2i", 0.0738, 0.4176, 0.3122], ["O", "2i", 0.2274, 0.9041, 0.6233], ["O", "2i", 0.2318, 0.0841, 0.0041], ["O", "2i", 0.288, 0.7811, 0.3136], ["O", "2i", 0.2863, 0.5741, 0.4897], ["O", "2i", 0.3003, 0.7058, 0.9057], ["O", "2i", 0.3478, 0.212, 0.8141], ["O", "2i", 0.3548, 0.488, 0.1261], ["O", "2i", 0.3823, 0.1373, 0.2114], ["O", "2i", 0.402, 0.569, 0.6947], ["O", "2i", 0.4142, 0.1732, 0.447]], "relaxed_in": "r²SCAN", "starting_structure": "a measured one from the Crystallography Open Database", "slab": {"atoms": 132, "thickness_A": 18.0, "surface_cell": {"a": 6.61, "b": 13.29, "gamma": 88.2}}}, "values": {"surface_energy_J_per_m2": 1.09, "ionisation_energy_eV": 7.66, "electron_affinity_eV": 2.19, "ionisation_energy_hse06_eV": 8.46, "electron_affinity_hse06_eV": 1.92, "gap_at_face_eV": 5.07, "filled_surface_states_above_valence_top_eV": 0.27, "empty_surface_states_below_conduction_bottom_eV": 0.12, "tensile_surface_stress_averaged_over_directions_N_per_m": 2.8, "outer_atoms_move_out_from_slab_middle_A": {"O": {"least": -0.17, "greatest": 0.54}}}, "ground_state": {"method": "r²SCAN", "program": "dft", "energy_above_hull_meV_per_atom": 7, "magnetic_order": "none"}, "notes_on_the_results": {"notes": ["Relaxing forms new Si–O bonds of 1.60 Å in place of severed ones.", "It moves O atoms by up to 1.8 Å, so the values are of a face that has rearranged, and may no longer end as it was cut.", "The surface energy isn't converged with thickness: a thinner slab gives 1.23 J/m².", "The gap at the face isn't converged with thickness: a thinner slab's is at most 4.73 eV.", "Another cut of this face gives 1.22 J/m².", "The remaining notes are on the crystal's structure and ground state.", "The crystal lies 7 meV per atom above another structure of this formula, a measured one (COD 2013549) in space group C2/m."]}, "run_times": {"this_property": ["The learned potential PET-OMat, first guess at the structure, which DFT may not use (44 atoms): 21 s on 4 vCPUs (AMD EPYC).", "The learned potential PET-OMat, screening and relaxations of candidate slabs, 4 runs: from 5.2 min (at most 128 atoms, 1 face) to 19 min (at most 200 atoms, 6 faces) on 16 vCPUs (AMD EPYC), summing to 49 min.", "r²SCAN relaxation in a fixed cell, 10 runs (cell with vacuum): from 21 s (44 atoms, 9 k-points, 6 steps) to 76 s (132 atoms, 6 k-points, 7 steps) on 16 vCPUs (AMD EPYC), summing to 8.0 min.", "r²SCAN single point, 17 runs: from 13 s (88 atoms, 2 k-points, cell with vacuum) to 76 s (132 atoms, 8 k-points, cell with vacuum) on 16 vCPUs, summing to 9.6 min.", "r²SCAN single point, 2 runs (44 atoms, 4 k-points, cell with vacuum): 25 to 27 s each on 4 vCPUs (AMD EPYC).", "r²SCAN single point with band energies, 7 runs: from 7 s (44 atoms, 12 k-points, bands at 1 k-point) to 2.1 min (132 atoms, 8 k-points, bands at 17 k-points, cell with vacuum) on 16 vCPUs (AMD EPYC), summing to 8.2 min.", "HSE06 single point with band energies (44 atoms, 12 k-points, bands at 1 k-point): 36 s on 16 vCPUs (AMD EPYC).", "HSE06 single point, 5 runs (cell with vacuum): from 33 s (44 atoms, 4 k-points) to 66 s (88 atoms, 2 k-points) on 16 vCPUs, summing to 4.4 min.", "Together these used 21 vCPU-hours.", "These runs were for 5 cuts of its faces together."]}}